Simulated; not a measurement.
{"formula": "PaSe5", "space_group": "Cmcm", "property": "optical response and colour of a metal", "method": {"name": "r²SCAN+rVV10", "program": "dft", "known_error": "In our tests on 21 metals, its reflectance near 633 nm missed the measured one by 4 percentage points in the median, but by 19 to 28 in copper, TiN and AuAl₂, and in an earlier test by 38 in VN."}, "notes": ["The spectrum is that of independent particles, without local fields or spin–orbit coupling. The free electrons' damping isn't calculated, but taken as 0.1 eV. The transitions between bands are smeared by 0.1 eV, and their lifetimes, which would smooth peaks and dips, are left out.", "A reflectance is a flat surface's at normal incidence, and the colour is that of its mirror reflection in daylight. They and ε are means over polarisations. The film is free-standing and has that mean ε, and the sunlight is AM1.5G. The sphere is far smaller than the wavelength, and a value for a range is a mean over photon energy. The dip is the lowest clear local minimum from 390 to 750 nm, and its place is only rough.", "The lowest plasmon is taken as the first energy at which ε₁ rises through zero with an ε₂ under 2, or under 5 if that zero is sharp. The strongest peak of energy loss can lie far higher. Over 8 eV ε₁ often grazes zero, so the plasmon can be many eV wide, and another zero could have counted. Its energy hasn't been tested against measurement.", "The remaining notes are on the crystal's structure and ground state.", "Few compounds of Pa have been made, so a missing competing phase is likelier than usual."], "caution": "The crystal's structure or ground state is in some doubt; see the notes after the results.", "structure": {"cell": {"a": 4.125, "b": 13.104, "c": 13.386}, "sites": [["Pa", "4c", 0, 0.2079, 0.25], ["Se", "4c", 0, 0.8458, 0.25], ["Se", "8f", 0, 0.2826, 0.0382], ["Se", "8f", 0, 0.4212, 0.6614]], "relaxed_in": "r²SCAN+rVV10", "starting_structure": "a guess, made by putting other elements into a known structure and scaling its cell"}, "values": {"unscreened_plasma_energy_of_free_electrons_eV": 2.04, "least_unscreened_plasma_energy_over_polarisations_eV": 0.11, "polarisation_of_plasmon_and_onset": "along a", "lowest_plasmon_eV": 15.79, "interband_onset_eV": 0.41, "reflectance_percent": {"450 nm": 35, "550 nm": 30, "633 nm": 29, "650 nm": 29}, "permittivity_at_633_nm": {"ε1": 8.8, "ε2": 4.8}, "dip_in_reflectance": {"wavelength_nm": 680, "reflectance_percent": 28}, "interband_ε2": {"0.5 eV": 1.7, "0.75 eV": 4.8, "1 eV": 6.0, "1.25 eV": 7.8, "1.5 eV": 5.2, "2 eV": 5.1, "3 eV": 7.6, "5 eV": 5.0}, "colour_CIELAB": {"L*": 62, "a*": 0, "b*": -5, "C*": 5}, "sunlight_absorbed_by_an_opaque_piece_percent": 67, "daylight_through_a_10_nm_film_percent": 51, "width_of_hyperbolic_range_eV": 0.26, "absorption_of_a_small_sphere_in_water_um2_per_um3": {"400 to 700 nm": 11, "700 to 1350 nm": 4.3}, "mean_interband_ε2_from_800_to_2500_nm": 5.5}, "ground_state": {"method": "r²SCAN+rVV10", "program": "dft", "energy_above_hull_meV_per_atom": 115, "magnetic_order": "none"}, "notes_on_the_results": {"notes": ["The free electrons' plasma energy is 2.04 eV (3.5 along a, 0.1 along b and 0.2 along c). The plasmon is given for light polarised along a, where the crystal conducts best. That polarisation's ε₁ first rises through zero at 0.78 eV, but with an ε₂ of 14 that is too damped to count as a plasmon. The lowest zero that is sharp, or has little loss, is the plasmon at 15.79 eV.", "Up to 8 eV, the mean ε₂ of the transitions between bands has local peaks of 7.8 at 1.2 eV, 10 at 2.7 eV and 6.9 at 5.8 eV. For light polarised along a, the ε₂ of the transitions between bands first reaches 1 at 0.41 eV. A clear window, in which it stays under 1 just above the plasmon, is looked for only where the plasmon lies under 5 eV.", "At 633 nm, by axis, ε is 4.8 + 6.9i along a, 8.2 + 2.3i along b and 13 + 5.2i along c. Depending on the polarisation, it reflects 29% along a, 24% along b and 35% along c, a contrast of 10 points by the unrounded values.", "Between 0.5 and 5 eV, a small sphere of it in water absorbs with its most prominent peak at 4.40 eV, where its cross-section for each volume is 42 μm² per μm³ and ε is −0.01 + 5.5i for the polarisation that absorbs most. The sphere's plasmon needs ε₁ near −3.5 and a small ε₂.", "From 0.3 eV, the lowest energy that is looked at, to 0.56 eV the crystal is hyperbolic: ε₁ is negative for one polarisation and positive for another, and in both larger in size than ε₂. The loss matters least at 0.37 eV, where ε is −63 + 23i along a, 6.7 + 0.03i along b and 12 + 0.95i along c. Its upper end is set by the negative ε₁, and just beyond it ε is −12 + 12i along a.", "Correlation, which makes the electrons of a narrow f band heavier, is left out, so the real plasma energies are probably lower. Local fields would change ε most for light polarised perpendicular to its layers. Its free electrons move almost only along one direction. Such a metal often opens a gap by a Peierls distortion, which needs a larger cell or less symmetry than the relaxation allows. r²SCAN+rVV10 misplaces the f levels of Pa, so the transitions from or to them are unreliable.", "The remaining notes are on the crystal's structure and ground state.", "The crystal's relaxation moved far from the starting structure."]}, "run_times": {"this_property": ["r²SCAN+rVV10 single point with independent-particle optics (12 atoms, 192 k-points, 216 bands, k·p interpolation between the k-points): 1.9 min on 16 vCPUs (Intel Xeon)."]}}